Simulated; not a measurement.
{"formula": "Ni2Pt3Ag", "space_group": "P-3m1", "property": "magnetocrystalline anisotropy and orbital moments", "method": {"name": "r²SCAN with spin–orbit coupling, in the projected form, by second variation, summed by tetrahedra", "program": "dft", "known_error": "On 20 ferromagnetic metals in our tests, given their measured structures and orders, it had the measured easy direction for 16 and the anisotropy constant within a factor of two for 10, but another order can reverse its sign. r²SCAN has no unique form for spins that can tilt. On 60 random magnets with small cells, in the DFT code but with smearing, older PAW data and coarser k-meshes, the spin–orbit part in its multicollinear form, which we trust less, differed from the projected form's by a median of 21%, and had the other sign for 6. In the projected form, second variation came within 10% of self-consistent runs for 56 of the 58 of those that had both."}, "notes": ["The anisotropy field is 2K/M, the magnetic hardness is √(K/μ₀M²), and the bound on the energy product is for a coercivity as large as that field.", "With so heavy an element, second variation can be a third off a self-consistent result.", "The anisotropy is for 0 K, and includes the dipolar energy. We haven't tested the orbital moments against measurements.", "An element's sites are numbered as they come in the structure.", "The remaining notes are on the crystal's structure and ground state.", "r²SCAN can give a metal moments that are too large, or that the real one lacks, and can choose the wrong order."], "structure": {"cell": {"a": 2.745, "c": 13.167}, "sites": [["Ni", "2d", "1/3", "2/3", 0.159], ["Pt", "1a", 0, 0, 0], ["Pt", "2d", "1/3", "2/3", 0.6855], ["Ag", "1b", 0, 0, 0.5]], "relaxed_in": "r²SCAN", "starting_structure": "a calculated one from the Open Quantum Materials Database"}, "values": {"anisotropy_constant_MJ_per_m3": 2.11, "anisotropy_energy_meV_per_magnetic_atom": 0.57, "easy_axis": "c", "direction_is_clear_of_the_k_point_error": true, "anisotropy_field_T": 16, "magnetic_hardness_parameter": 4.85, "bound_on_the_energy_product_kJ_per_m3": 22, "spin_magnetisation_T": 0.34, "orbital_moments_μB": {"spins along c": {"Ni": 0.046, "Pt1": 0.034, "Pt2": 0.026}, "spins along a": {"Ni": 0.017, "Pt1": 0.066, "Pt2": 0.056}}}, "ground_state": {"method": "r²SCAN", "program": "dft", "energy_above_hull_meV_per_atom": 23, "magnetic_order": "ferromagnetic"}, "notes_on_the_results": {"notes": ["Spin–orbit coupling is added to the collinear state by second variation. In r²SCAN the spin moments within atomic spheres are Ni 1.08, Pt1 0.20, Pt2 0.16 μB.", "The easy axis is c. Spins at right angles to it, along a, cost 0.57 meV per magnetic atom more, so K = 2.11 MJ/m³, to within about 0.28 from the k-points and how they are summed.", "In meV per magnetic atom, the energy along a less that along c is made of +0.59 from spin–orbit coupling in second variation with smearing, −0.02 from removing the smearing and −0.01 from the dipolar fields between the atoms (without a sample's shape). Half the change in each element's spin–orbit energy is Ni +0.30, Pt +0.28, Ag −0.02. That splits what two elements cause together equally between them, and would add up to the first part if second order were exact.", "Orbital moments are means over a site's atoms, projected on orthogonalised (Löwdin) atomic orbitals, in second variation, and positive where parallel to the atom's spin.", "The dipolar part is summed over the spin density of the run without spin–orbit coupling. It leaves out each atom's field on itself, taking an atom to be all the points that lie nearest to it.", "In its projected form, r²SCAN sees the spin density only along the direction that is being tested, so a tilt of the spins away from that direction has no exchange field.", "The finest k-mesh has 15,552 points. The directions' energies are summed on it by tetrahedra, which have no smearing but converge more slowly with the k-mesh. The density, the spin and orbital moments and the elements' shares have a Gaussian smearing of 0.1 eV. The PAW data and the cutoff, of 627 eV, are the defaults of the DFT code."]}, "run_times": {"this_property": ["r²SCAN single point (6 atoms, 576 k-points, spin-polarised): 43 s on 4 vCPUs (Intel Xeon).", "NumPy and SciPy, dipolar sum over the spin density: 6 s on 4 vCPUs (Intel Xeon).", "r²SCAN single point with force-theorem magnetic anisotropy, continued from the converged state, 2 runs (6 atoms, 576 k-points, spin-polarised): 5.5 min (4,608-point k-mesh for the non-self-consistent bands) and 13 min (15,552-point k-mesh for the non-self-consistent bands) on 4 vCPUs (Intel Xeon).", "Together these used 75 vCPU-minutes."]}}